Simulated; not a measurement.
{"formula": "BiMn2O2(AsO4)", "space_group": "Pnma", "property": "effective masses", "method": {"name": "r²SCAN+U without spin–orbit coupling or phonons, as the bare bands' conductivity masses, averaged over each edge's carriers at 300 K", "program": "The DFT code and BoltzTraP2 26.3.1", "known_error": "We have no test on magnets, whose masses depend strongly on the functional and the U."}, "notes": ["A carrier's mass is the harmonic mean over directions.", "The distance to the next band is the least at one k-point, among the states within 0.1 eV of the edge.", "Spin–orbit coupling on its heavy atoms can change the masses markedly.", "The moments are held in their order, which a real crystal may have lost at 300 K. Another order, even of nearly the same energy, can halve or double a heavy mass.", "Values are capped at 50 mₑ. A heavier mass is only rough, and the interpolation's noise can make it far too light.", "These masses can depend strongly on the U, and with the same U two codes differed by a quarter in one of our tests. Real carriers in such a crystal may hop as small polarons, which are left out.", "Coordinates of k are in the reciprocal axes of the conventional cell.", "The remaining notes are on the crystal's structure and ground state.", "In our tests on oxides, the gap in r²SCAN with a U missed measured ones by 0.5 eV on average, and was about as often too wide as too narrow.", "With spin–orbit coupling a gap in r²SCAN+U is usually too narrow, so it needn't be nearer the real one than the gap without.", "r²SCAN+U can choose the wrong magnetic order, or give one to a crystal that really has none."], "caution": "The crystal's structure or ground state is in some doubt; see the notes after the results.", "structure": {"cell": {"a": 12.355, "b": 5.5, "c": 8.226}, "sites": [["Bi", "4c", 0.0911, 0.25, 0.0165], ["Mn", "4c", 0.3984, 0.25, 0.1929], ["Mn", "4c", 0.4084, 0.25, 0.7926], ["As", "4c", 0.1975, 0.25, 0.4659], ["O", "4c", 0.2373, 0.25, 0.2694], ["O", "4c", 0.306, 0.25, 0.5881], ["O", "8d", 0.0074, 0.5041, 0.8349], ["O", "8d", 0.1212, 0.503, 0.4923]], "relaxed_in": "r²SCAN+U (U = 1.7 eV on Mn)", "starting_structure": "a calculated one from the Materials Cloud three-dimensional crystals database, as copied in the data set Massive Atomic Diversity"}, "values": {"electron_mass_mₑ": 0.97, "electron_masses_by_direction_mₑ": {"along b": 0.5, "along c": 0.9, "along a": "over 50"}, "electron_density_of_states_mass_mₑ": 2.2, "effective_density_of_conduction_states_at_300_K_per_cm3": 8.1e+19, "conduction_bottom_at": "zone-boundary point k = (0.5, 0, 0.5)", "distance_to_the_next_conduction_band_of_its_spin_eV": 0.0, "hole_mass_mₑ": 2.5, "hole_masses_by_direction_mₑ": {"along b": 1.1, "along c": 3.8, "along a": "over 50"}, "hole_density_of_states_mass_mₑ": 3.3, "effective_density_of_valence_states_at_300_K_per_cm3": 1.5e+20, "valence_top_at": "Γ", "distance_to_the_next_valence_band_of_its_spin_eV": 0.03}, "ground_state": {"method": "r²SCAN+U", "program": "dft", "energy_above_hull_meV_per_atom": 4, "magnetic_order": "antiferromagnetic"}, "notes_on_the_results": {"notes": ["Electrons, whose edge lies at the zone-boundary point k = (0.5, 0, 0.5): 0.50 mₑ along b, 0.90 along c and 80 along a, with a harmonic mean of 0.97. Their density-of-states mass, with all bands and valleys, is 2.18 mₑ. At the edge's own wavevector, the next band of its spin lies 0.02 eV higher. Among the states within 0.1 eV of the edge, that vertical distance falls to zero.", "Holes, whose edge lies at Γ: 1.08 mₑ along b, 3.77 along c and 440 along a, with a harmonic mean of 2.51. Their density-of-states mass, with all bands and valleys, is 3.35 mₑ. At the edge's own wavevector, the next band of its spin lies 0.09 eV lower. Among the states within 0.1 eV of the edge, that vertical distance falls to about 0.03 eV.", "The remaining notes are on the crystal's structure and ground state.", "The ground state's band edges weren't searched for again with spin–orbit coupling, so its gap with that may be too wide."]}, "run_times": {"this_property": ["r²SCAN+U single point with band energies, 5 runs (40 atoms, 105 k-points, spin-polarised): from 77 s (bands at 35 k-points) to 5.1 min (bands at 320 k-points) on 16 vCPUs (AMD EPYC), summing to 15 min.", "BoltzTraP2, band interpolation and Boltzmann transport (40 atoms, 12 bands, 393 irreducible k-points): 4 s on 4 vCPUs (Intel Xeon).", "Together these used 4.1 vCPU-hours."]}}